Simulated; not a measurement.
{"stack_from_the_bottom_up": "Cu(111) | about 15 Å of melt-quenched TaN | Cu(111)", "subject": "The electrical resistance and the adhesion of a thin melt-quenched film between two conductors, as at the floor of a via in a chip's wiring.", "series": ["Conductors on both sides of about 15 Å of melt-quenched TaN (what changes is the conductor)", "Films of melt-quenched TaN between two crystals of Cu(111) (what changes is the film's thickness)"], "method": {"structure": "Plane-wave PAW r²SCAN in our DFT code, at 0 K, with a smooth cutoff centred on 510 eV and no spin–orbit coupling. The slab has 236 atoms and 78 Å², with vacuum beyond it and a dipole correction. Its crystals share one plane lattice, at which each bulk was relaxed along the normal. Each lead's outer planes keep that bulk's spacing, and the upper ones move as one block. The rest was relaxed with 10 k-points in the plane and 0.2 eV of Gaussian smearing, without spin.", "search": "The film's atoms were placed at random and heated to 5250 K between frozen leads, at a chosen density, on the learned potential PET-MAD-XS. It was cooled at once or within up to 7 ps (with every mass set to 40 u), and then briefly warmed to 700 K with the leads and its thickness free. Of 45 such quenches, PET-MAD picked the lowest that kept both leads whole and were nowhere much ordered, or else the least ordered. r²SCAN relaxed 3, which can order one further, and its lowest is given. So they're small samples of a very fast quench, chosen against order, and neither the film's lowest form nor a deposited film.", "resistance": "Landauer transmission at zero bias between two semi-infinite perfect crystals, from plane-wave PAW DFT in our DFT code, in r²SCAN, PBEsol and LAK (the meta-GGA of Lebeda, Aschebrock and Kümmel), all on one structure. The junction's potential comes from a slab of 376 atoms, with about 15 Å or more of each crystal, k-points that span 38 Å or more, a Gaussian smearing of 0.1 eV and no search for lower electronic states. Each crystal's potential comes from a bulk run of its own. The plane waves fade out smoothly around 510 eV in r²SCAN, 480 eV in PBEsol and 570 eV in LAK. The conductance per area, G, is averaged over the electrons' energies at 300 K, with the atoms at rest, and is summed over 74 inequivalent k-points in r²SCAN, on a fixed mesh of 12×12. With G₁ and G₂ the perfect crystals' ballistic conductances, the specific resistance is 1/G − (1/G₁ + 1/G₂)/2, a formula that takes the arriving electrons' directions to be randomised. 1 fΩ m² is 10⁻¹⁵ Ω m².", "adhesion": "The stack is parted at the weakest rigid cut that was found, which may run through the film, along one of its faces or just inside a lead. The rigid work of separation leaves each half's atoms as they were. The potentials ranked 101 partings, and r²SCAN their best 3. The relaxed work is the same cut's, and is lowered by any energy that the quenched film frees by rearranging, so that cut or another may relax to much less. The whole film is also parted rigidly from each lead, which strips off any of its light atoms that have bonded to that lead, and can leave one with no neighbour. Each half keeps the stack's plane lattice, and for the relaxed work was shaken and relaxed by r²SCAN, with no search for reconstructions. The energies are single points with 22 k-points and 0.15 eV of smearing, extrapolated to none, each with a search for lower electronic states, which tries other magnetic orders in r²SCAN only. PBEsol and RPBE use r²SCAN's structures, scaled evenly to their own mean volume of the two leads."}, "checks_and_errors": {"resistance": "This method missed its lab check. On sharp joins of 27 pairs of elemental metals, the main method differed from the resistances measured in cold, mostly sputtered multilayers by a factor of 1.8 on average, with 16 too high, and several off by over threefold. A magnet counted by a quarter of the sum of its two spins' resistances. Without the 4 pairs that mix most in those samples the mean factor was 1.6. Where two pairs' measurements differ by over 75%, it ordered them rightly 83% of the time. Through a layer of h-BN it was many orders of magnitude under the one measurement, whose transferred sheet may not have been in clean contact. We found no usable measurement for a conducting liner, a residue or a compound's join. As a second code, SIESTA with TBtrans repeated 88 of our smaller junctions in PBEsol, on the same structures and by the same formula. Of those, 53 had a liner or residue, and 81 were drawn at random. It gave no result on 2 more. It hadn't finished 2 more. Our DFT code's whole resistance differed from SIESTA's by a median 1.9%, and by at most 17%.", "adhesion": "Works of adhesion missed our lab check, on 12 similar pairs, nearly all with Cu. Clean cells at 0 K differed from the measurements, most of which were made hot, by 99% of their size on average (10 too high).", "our_tests_of_these_stacks": "In 12 stacks without a quenched film, longer leads with refined k-points moved the resistance by under 4%, but by 9% through graphene, and in eight denser k-points moved the work by under 1%. The other samples show how much the arrangement matters. No wider repeat or slower quench was tried.", "limits": "Each sample is one small periodic patch, whose atoms are at rest. Semilocal functionals can make an oxide or a nitride conduct too well."}, "layers_in_r²SCAN": {"lower Cu": {"crystal": "fcc", "surface_cells": 14, "principal_strains_in_the_plane_percent": [0.0, 0.0], "strain_along_the_normal_percent": 0.0}, "TaN": {"atoms": {"Ta": 48, "N": 48}, "atoms_per_nm2": 123.9, "range_of_their_heights_A": 13.13}, "upper Cu": {"crystal": "fcc", "surface_cells": 14, "principal_strains_in_the_plane_percent": [0.0, 0.0], "strain_along_the_normal_percent": 0.0, "least_angle_between_its_closest_rows_and_those_of_the_crystal_below_deg": 0, "orientation": "the lower lead's"}}, "resistance": {"by_method": {"r²SCAN": {"specific_resistance_fOhm_m2": 6.39, "conductance_per_fOhm_m2": 0.1373, "perfect_crystal's_ballistic_conductance_per_fOhm_m2": 1.12, "percent_of_channels_reflected": 87.7, "change_in_the_resistance_on_every_other_k_point_percent": 1.3}, "PBEsol": {"specific_resistance_fOhm_m2": 5.81, "conductance_per_fOhm_m2": 0.1492, "perfect_crystal's_ballistic_conductance_per_fOhm_m2": 1.11, "percent_of_channels_reflected": 86.6, "change_in_the_resistance_on_every_other_k_point_percent": 0.7}, "LAK": {"specific_resistance_fOhm_m2": 6.71, "conductance_per_fOhm_m2": 0.1314, "perfect_crystal's_ballistic_conductance_per_fOhm_m2": 1.12, "percent_of_channels_reflected": 88.2, "change_in_the_resistance_on_every_other_k_point_percent": 1.4}}, "range_across_methods_as_percent_of_their_mean": 14.4, "what_it_adds_to_a_via_of_10_by_10_nm_in_r²SCAN_ohm": 63.9}, "adhesion": {"the weakest cut": {"rigid_work_of_separation_J_m2": {"r²SCAN": 2.88, "PBEsol": 3.02, "RPBE": 2.03}, "relaxed_work_of_separation_J_m2": {"r²SCAN": 2.74, "PBEsol": 2.88, "RPBE": 1.93}, "where": "The cut leaves the film whole, and tears 14 Cu from the upper lead (whose planes have 14).", "work_functions_of_the_relaxed_faces_in_r²SCAN_eV": {"lower half": 4.2, "upper half": 4.84}}, "lower Cu | TaN": {"rigid_work_of_parting_the_whole_film_from_that_lead_J_m2": {"r²SCAN": 3.54, "PBEsol": 3.69, "RPBE": 2.85}}, "TaN | upper Cu": {"rigid_work_of_parting_the_whole_film_from_that_lead_J_m2": {"r²SCAN": 3.47, "PBEsol": 3.63, "RPBE": 2.77}}}, "other_samples": [{"r²SCAN_energy_over_the_given_form_J_m2": 0.397, "r²SCAN_specific_resistance_fOhm_m2": 4.73, "r²SCAN_rigid_work_of_separation_J_m2": 2.41, "r²SCAN_relaxed_work_of_separation_J_m2": 1.92, "notes": ["The film is disordered, apart from any layering.", "The cut parts the whole film cleanly from the lower lead.", "As the halves relaxed, 1 of the film's 96 atoms moved by over 0.5 Å, and the furthest went 0.7 Å."]}, {"r²SCAN_energy_over_the_given_form_J_m2": 0.57, "r²SCAN_specific_resistance_fOhm_m2": 6.14, "r²SCAN_rigid_work_of_separation_J_m2": 2.7, "r²SCAN_relaxed_work_of_separation_J_m2": 2.12, "notes": ["The film is disordered, apart from any layering.", "The cut parts the whole film cleanly from the lower lead.", "As the halves relaxed, none of the film's 96 atoms moved by over 0.5 Å, and the furthest went 0.3 Å."]}], "bonds_and_charges_in_r²SCAN": {"TaN": {"its_atoms": {"Ta": {"atoms": 48, "mean_bader_charge_e": 1.77}, "N": {"atoms": 48, "mean_bader_charge_e": -1.68}}, "their_neighbours": {"N-N": {"shortest_A": 2.4}, "N-Cu": {"shortest_A": 2.06, "within_2.44_A": {"for_each_atom": 0.0, "mean_A": 2.07}}, "N-Ta": {"shortest_A": 1.92, "within_2.59_A": {"for_each_atom": 4.6, "mean_A": 2.16}}, "Ta-N": {"shortest_A": 1.92, "within_2.59_A": {"for_each_atom": 4.6, "mean_A": 2.16}}, "Ta-Cu": {"shortest_A": 2.4, "within_3.32_A": {"for_each_atom": 1.1, "mean_A": 2.85}}, "Ta-Ta": {"shortest_A": 2.69, "within_3.48_A": {"for_each_atom": 7.8, "mean_A": 3.09}}}, "the_leads'_atoms_that_it_touches_beyond_that_range": {"Cu": {"atoms": 28, "mean_bader_charge_e": -0.16}}}, "the leads' deeper relaxed planes": {"lower Cu": {"Cu": {"atoms": 28, "mean_bader_charge_e": 0.0}}, "upper Cu": {"Cu": {"atoms": 28, "mean_bader_charge_e": 0.0}}}, "net_bader_charge_e_per_nm2": {"lower Cu": -3.3, "TaN": 6.0, "upper Cu": -2.7}}, "notes": ["The film is disordered, apart from any layering: in its most ordered slice of 16 heavy atoms, the strongest Bragg peak off the normal has 0.78 of a lattice's amplitude, against 0.72 for random places.", "Of its 48 N atoms, the lower lead bonds to none and the upper to 2.", "As the halves relaxed, none of the film's 96 atoms moved by over 0.5 Å, and the furthest went 0.2 Å."], "structure": {"about": "The relaxed slab. Its first 28 atoms and its next 28 are perfect crystal, which the lower and the upper lead continue.", "cell_A": [[8.7588, 0.0, 0.0], [2.1897, 8.8496, 0.0], [0.0, 0.0, 47.0]], "atoms_A": [["Cu", 5.839, 5.057, 8.564], ["Cu", 5.839, 7.585, 8.564], ["Cu", 3.65, 1.264, 8.564], ["Cu", 3.65, 3.793, 8.564], ["Cu", 3.65, 6.321, 8.564], ["Cu", 1.46, 0.0, 8.564], ["Cu", 1.46, 2.528, 8.564], ["Cu", 1.46, 5.057, 8.564], ["Cu", 10.219, 7.585, 8.564], ["Cu", 8.029, 1.264, 8.564], ["Cu", 8.029, 3.793, 8.564], ["Cu", 8.029, 6.321, 8.564], ["Cu", 5.839, 0.0, 8.564], ["Cu", 5.839, 2.528, 8.564], ["Cu", 5.109, 6.321, 6.5], ["Cu", 2.92, 0.0, 6.5], ["Cu", 2.92, 2.528, 6.5], ["Cu", 2.92, 5.057, 6.5], ["Cu", 2.92, 7.585, 6.5], ["Cu", 0.73, 1.264, 6.5], ["Cu", 9.489, 3.793, 6.5], ["Cu", 9.489, 6.321, 6.5], ["Cu", 7.299, 0.0, 6.5], ["Cu", 7.299, 2.528, 6.5], ["Cu", 7.299, 5.057, 6.5], ["Cu", 7.299, 7.585, 6.5], ["Cu", 5.109, 1.264, 6.5], ["Cu", 5.109, 3.793, 6.5], ["Cu", 2.038, 3.081, 38.21], ["Cu", 2.038, 5.609, 38.21], ["Cu", 2.038, 8.138, 38.21], ["Cu", 8.607, 1.817, 38.21], ["Cu", 8.607, 4.345, 38.21], ["Cu", 8.607, 6.873, 38.21], ["Cu", 6.418, 0.552, 38.21], ["Cu", 6.418, 3.081, 38.21], ["Cu", 6.418, 5.609, 38.21], ["Cu", 6.418, 8.138, 38.21], ["Cu", 4.228, 1.817, 38.21], ["Cu", 4.228, 4.345, 38.21], ["Cu", 4.228, 6.873, 38.21], ["Cu", 2.038, 0.552, 38.21], ["Cu", 2.768, 1.817, 40.275], ["Cu", 2.768, 4.345, 40.275], ["Cu", 2.768, 6.873, 40.275], ["Cu", 0.578, 0.552, 40.275], ["Cu", 9.337, 3.081, 40.275], ["Cu", 9.337, 5.609, 40.275], ["Cu", 9.337, 8.138, 40.275], ["Cu", 7.148, 1.817, 40.275], ["Cu", 7.148, 4.345, 40.275], ["Cu", 7.148, 6.873, 40.275], ["Cu", 4.958, 0.552, 40.275], ["Cu", 4.958, 3.081, 40.275], ["Cu", 4.958, 5.609, 40.275], ["Cu", 4.958, 8.138, 40.275], ["Cu", 8.077, 1.162, 14.789], ["Cu", 8.035, 3.808, 14.951], ["Cu", 7.978, 6.365, 14.865], ["Cu", 5.816, 0.107, 14.875], ["Cu", 5.855, 2.584, 14.727], ["Cu", 5.78, 5.189, 14.945], ["Cu", 5.915, 7.693, 14.575], ["Cu", 3.622, 1.276, 14.528], ["Cu", 3.589, 3.757, 14.736], ["Cu", 3.628, 6.343, 14.852], ["Cu", 3.722, 8.797, 14.755], ["Cu", 1.409, 2.458, 14.819], ["Cu", 1.502, 5.061, 14.763], ["Cu", 10.155, 7.563, 14.797], ["Cu", 7.324, 2.532, 12.731], ["Cu", 7.275, 5.051, 12.81], ["Cu", 7.339, 7.602, 12.637], ["Cu", 5.138, 1.271, 12.622], ["Cu", 5.101, 3.818, 12.724], ["Cu", 5.102, 6.321, 12.689], ["Cu", 2.903, 0.0, 12.564], ["Cu", 2.88, 2.555, 12.624], ["Cu", 2.916, 5.08, 12.678], ["Cu", 2.892, 7.573, 12.712], ["Cu", 0.733, 1.248, 12.691], ["Cu", 9.472, 3.798, 12.746], ["Cu", 9.461, 6.313, 12.725], ["Cu", 7.298, -0.002, 12.688], ["Cu", 6.569, 3.8, 10.66], ["Cu", 6.569, 6.314, 10.64], ["Cu", 4.387, 0.006, 10.584], ["Cu", 4.382, 2.545, 10.617], ["Cu", 4.377, 5.057, 10.625], ["Cu", 4.365, 7.571, 10.603], ["Cu", 2.18, 1.278, 10.587], ["Cu", 2.17, 3.815, 10.618], ["Cu", 2.175, 6.33, 10.631], ["Cu", 0.004, 0.005, 10.625], ["Cu", 8.762, 2.546, 10.641], ["Cu", 8.743, 5.061, 10.659], ["Cu", 8.77, 7.586, 10.611], ["Cu", 6.588, 1.277, 10.615], ["Cu", 8.616, 6.82, 31.44], ["Cu", 6.369, 0.434, 32.207], ["Cu", 6.445, 3.077, 31.988], ["Cu", 6.466, 5.525, 32.057], ["Cu", 6.362, 8.027, 31.579], ["Cu", 4.254, 1.755, 31.785], ["Cu", 4.206, 4.344, 31.897], ["Cu", 4.162, 6.874, 32.058], ["Cu", 2.012, 0.58, 32.066], ["Cu", 2.016, 3.067, 32.08], ["Cu", 2.006, 5.579, 31.925], ["Cu", 2.028, 8.131, 31.876], ["Cu", 8.595, 1.808, 31.947], ["Cu", 8.654, 4.335, 32.395], ["Cu", 9.371, 5.671, 34.165], ["Cu", 9.38, 8.112, 34.115], ["Cu", 7.148, 1.823, 34.084], ["Cu", 7.11, 4.345, 34.203], ["Cu", 7.193, 6.916, 33.927], ["Cu", 4.897, 0.552, 34.043], ["Cu", 4.931, 3.062, 34.007], ["Cu", 4.954, 5.593, 34.073], ["Cu", 4.988, 8.122, 34.041], ["Cu", 2.791, 1.808, 34.08], ["Cu", 2.766, 4.36, 34.081], ["Cu", 2.77, 6.869, 34.09], ["Cu", 0.576, 0.527, 34.078], ["Cu", 9.365, 3.021, 34.206], ["Cu", 1.312, 4.348, 36.176], ["Cu", 10.082, 6.885, 36.191], ["Cu", 7.881, 0.555, 36.151], ["Cu", 7.871, 3.069, 36.189], ["Cu", 7.871, 5.628, 36.154], ["Cu", 7.875, 8.139, 36.114], ["Cu", 5.678, 1.808, 36.124], ["Cu", 5.659, 4.328, 36.161], ["Cu", 5.705, 6.864, 36.111], ["Cu", 3.501, 0.54, 36.15], ["Cu", 3.493, 3.074, 36.144], ["Cu", 3.502, 5.604, 36.155], ["Cu", 3.519, 8.123, 36.139], ["Cu", 1.326, 1.783, 36.17], ["Ta", 8.567, 1.554, 22.242], ["Ta", 6.352, 7.447, 25.768], ["N", 9.027, 3.74, 26.173], ["Ta", 3.238, 4.742, 22.554], ["Ta", 7.477, 7.071, 28.87], ["N", 4.623, 0.746, 22.504], ["Ta", 5.641, 2.796, 19.408], ["Ta", 4.48, 3.42, 26.482], ["N", 4.241, 4.281, 28.397], ["N", 5.892, 0.079, 25.366], ["Ta", 1.52, 0.488, 25.978], ["N", 6.728, 4.641, 19.561], ["N", 1.494, 3.368, 21.531], ["Ta", 1.028, 3.935, 17.124], ["N", 3.18, 0.317, 17.798], ["N", 8.424, 1.131, 26.68], ["Ta", 2.971, 3.13, 29.645], ["N", 5.86, 0.861, 18.091], ["N", 0.534, 1.388, 20.239], ["Ta", 6.203, 4.963, 24.172], ["N", 1.995, 1.495, 28.84], ["Ta", 5.281, 7.29, 16.958], ["Ta", 2.783, 1.622, 21.721], ["Ta", 8.394, 7.54, 23.734], ["Ta", 3.751, 8.462, 29.677], ["Ta", 7.099, 0.441, 29.799], ["Ta", 2.851, 7.942, 23.671], ["Ta", 9.994, 7.21, 21.441], ["Ta", 7.347, 6.334, 20.601], ["N", 0.552, 1.473, 24.208], ["N", 7.887, 2.284, 29.417], ["N", 5.458, 7.309, 20.664], ["Ta", 5.652, 7.622, 22.816], ["N", 7.826, 6.007, 25.134], ["Ta", 2.809, 3.66, 19.757], ["Ta", 9.239, 2.579, 27.925], ["N", 4.384, 6.078, 23.331], ["Ta", 6.474, 8.809, 19.486], ["N", 3.848, 1.852, 20.0], ["Ta", 2.482, 8.334, 17.087], ["N", 8.337, 8.063, 20.336], ["Ta", 5.0, 5.72, 29.796], ["N", 9.159, 5.466, 20.571], ["Ta", 1.54, 1.456, 18.469], ["N", 4.575, 1.796, 29.754], ["Ta", 1.899, 3.063, 24.893], ["N", 5.497, 5.484, 26.095], ["Ta", 8.308, 4.261, 30.018], ["N", 10.629, 8.373, 28.778], ["N", 4.693, 3.989, 21.213], ["N", 1.349, 4.233, 28.993], ["N", 3.216, 1.845, 26.295], ["Ta", 7.535, 2.463, 25.279], ["Ta", 4.75, 5.526, 19.683], ["Ta", 9.94, 5.74, 25.485], ["N", 7.511, 3.357, 23.291], ["N", 2.93, 4.643, 25.818], ["Ta", 7.455, 4.947, 26.878], ["N", 5.697, 3.345, 17.315], ["N", 4.794, 8.081, 27.15], ["N", 5.749, 7.856, 29.596], ["Ta", 3.842, 0.684, 28.043], ["Ta", 3.789, 6.243, 26.932], ["Ta", 4.351, 1.704, 16.883], ["N", 3.475, 6.59, 28.879], ["N", 5.87, 0.13, 28.159], ["Ta", 7.022, 5.024, 17.508], ["Ta", 3.998, 4.655, 17.185], ["Ta", 8.946, 4.671, 22.637], ["N", 9.764, 8.78, 22.931], ["N", 9.155, 6.349, 27.491], ["Ta", 3.619, 8.244, 20.625], ["N", 2.826, 2.969, 17.654], ["Ta", 1.813, 6.148, 18.819], ["N", 6.938, 2.111, 20.919], ["N", 6.881, 7.075, 18.231], ["Ta", 9.428, 8.333, 26.733], ["N", 5.545, 2.882, 24.676], ["N", 3.61, 6.726, 17.969], ["Ta", 5.57, 2.638, 22.518], ["Ta", 7.455, 2.093, 17.083], ["N", 10.202, 6.227, 23.371], ["Ta", 8.582, 7.773, 17.169], ["N", 2.522, 7.394, 25.822], ["N", 3.324, 2.784, 23.384], ["N", 7.148, 6.027, 22.571], ["N", 4.877, 8.505, 24.466], ["N", 6.774, 5.08, 28.915], ["Ta", 10.254, 6.309, 29.311], ["N", 6.509, 3.05, 27.045], ["Ta", 4.276, 1.102, 24.542], ["Ta", 5.931, 3.06, 28.963], ["Ta", 7.514, 0.499, 19.508], ["N", 8.971, 5.748, 17.622], ["N", 2.905, 5.808, 20.703], ["Ta", 8.619, 3.497, 20.009]]}, "run_times": ["r²SCAN relaxation of a bulk crystal, in our DFT code (1 atoms): 4 s on 8 vCPUs (AMD EPYC).", "r²SCAN relaxation of the bulk crystals on their common plane lattice, in our DFT code (1 atoms): 8 s on 8 vCPUs (AMD EPYC).", "melting and quenching of the film with the learned potentials PET-MAD-XS and PET-MAD (236 atoms): 3,137 s on 16 vCPUs (AMD EPYC).", "r²SCAN relaxation of the stack, in our DFT code, 3 runs (236 atoms): 88 to 176 s each on one H200.", "r²SCAN single point, in our DFT code, 29 runs (42 to 236 atoms): 28 to 536 s each on one H200.", "search for the weakest rigid cut with the learned potentials PET-MAD-XS and PET-MAD, 3 runs (236 atoms): 168 to 354 s each on 16 vCPUs (AMD EPYC, Intel Xeon).", "r²SCAN relaxation of one of the parted halves, in our DFT code, 6 runs (56 to 180 atoms): 13 to 53 s each on one H200.", "PBEsol relaxation of a bulk crystal, in our DFT code (1 atoms): 6 s on 8 vCPUs (AMD EPYC).", "PBEsol single point, in our DFT code, 9 runs (56 to 236 atoms): 18 to 124 s each on one H200.", "RPBE relaxation of a bulk crystal, in our DFT code (1 atoms): 6 s on 8 vCPUs (AMD EPYC).", "RPBE single point, in our DFT code, 9 runs (56 to 236 atoms): 22 to 100 s each on one H200.", "r²SCAN transmission in our DFT code, 3 runs (376 atoms): 205 to 225 s each on one H200.", "PBEsol transmission in our DFT code (376 atoms): 189 s on one H200.", "LAK transmission in our DFT code (376 atoms): 268 s on one H200."]}